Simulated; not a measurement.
{"formula": "CsNaF3", "space_group": "C2/m", "property": "band gap", "method": {"name": "HSE06, without phonons or spin–orbit coupling, but for the values that name the coupling", "program": "dft", "known_error": "In our tests on 150 semiconductors to which it gave 1 to 4 eV, HSE06 missed the measured gap by 0.3 eV on average, and was up to about 1 eV too narrow in ionic ones."}, "notes": ["HSE06's band edges were sought on its k-mesh, at points where the ground state's bands lie at or near their edges, and where its own levels pointed to a narrower gap. So a place that symmetry doesn't fix is usually taken from those bands, and is only rough.", "Coordinates of k are in the reciprocal axes of the conventional cell.", "The remaining notes are on the crystal's structure and ground state.", "DFT overbinds the F₃⁻ ion. In our test of the free ion, F⁻ and F₂ bind by 1.03 eV in CCSD(T), but by 1.76 in r²SCAN and 1.24 in HSE06. So a crystal that holds it can seem more stable than it is, by about that difference for each ion. In our tests on three salts of Br₃⁻ and I₃⁻, which are measured from the solid halogens, r²SCAN and HSE06 differed by under 0.1 eV, against 0.6 to 0.7 for those of F₃⁻."], "caution": "The crystal's structure or ground state is in some doubt; see the notes after the results.", "structure": {"cell": {"a": 12.49, "b": 4.569, "c": 7.278, "beta": 110.96}, "sites": [["Cs", "4i", 0.4078, 0, 0.223], ["Na", "4i", 0.1549, 0, 0.4124], ["F", "2a", 0, 0, 0], ["F", "2c", 0, 0, 0.5], ["F", "4i", 0.1478, 0, 0.0857], ["F", "4i", 0.3422, 0, 0.577]], "relaxed_in": "r²SCAN", "starting_structure": "a calculated one from the Alexandria database"}, "values": {"band_gap_eV": 2.59, "gap_type": "indirect", "valence_top_at": "Γ", "conduction_bottom_at": "zone-boundary point k = (1, 0, −0.5)", "least_direct_gap_eV": 2.64, "least_direct_gap_at": "near k = (1, 0.32, −0.5)", "band_gap_with_spin_orbit_eV": 2.58}, "ground_state": {"method": "r²SCAN", "program": "dft", "energy_above_hull_meV_per_atom": 74, "band_gap_eV": 1.07, "magnetic_order": "none"}, "notes_on_the_results": {"notes": ["The gap with spin–orbit coupling is HSE06's, less the 0.01 eV that the coupling takes from the gap in r²SCAN on this structure.", "The remaining notes are on the crystal's structure and ground state.", "Learned potentials relaxed some other structures of this formula and put them higher, and DFT didn't calculate them, so one may still be lower."]}, "run_times": {"this_property": ["HSE06 single point with band energies (10 atoms, 100 k-points, bands at 8 k-points): 28 s on 16 vCPUs (Intel Xeon).", "r²SCAN+SOC single point with band energies (10 atoms, 50 k-points, with a search for the band edges over many further k-points): 11 s on 16 vCPUs (Intel Xeon).", "Together these used 10 vCPU-minutes.", "Of these, the runs added for a study of the band edges with spin–orbit coupling (methods run: r²SCAN+SOC) used 2.9 vCPU-minutes.", "A calculation may also rest on runs that weren't added for it."]}}